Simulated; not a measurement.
{"formula": "LiC2HO4·H2O", "space_group": "P1", "property": "band gap under pressure", "method": {"name": "r²SCAN, from cells of slightly less and more volume with the shape and atoms relaxed, at 0 K", "program": "dft", "known_error": "In our tests of r²SCAN on nine mostly stiff crystals without moments, the gap's dE/d ln V was on average 1.0 eV from the measured one and its dE/dP 7 meV per GPa, though a soft crystal's error per GPa can be many times that."}, "notes": ["The remaining notes are on the crystal's structure and ground state.", "The gap in r²SCAN is typically 20 to 30% too narrow, by our tests."], "caution": "Some of these results are doubtful; see the notes after them.", "structure": {"cell": {"a": 3.379, "b": 5.018, "c": 6.123, "alpha": 78.45, "beta": 84.81, "gamma": 81.87}, "sites": [["Li", "1a", 0, 0, 0], ["H", "1a", 0.3968, 0.3753, 0.0465], ["H", "1a", 0.4563, 0.3351, 0.8012], ["H", "1a", 0.7241, 0.2204, 0.428], ["C", "1a", 0.0732, 0.8682, 0.5054], ["C", "1a", 0.2929, 0.6343, 0.3922], ["O", "1a", 0.0895, 0.87, 0.7023], ["O", "1a", 0.2496, 0.6509, 0.1904], ["O", "1a", 0.4544, 0.2325, 0.9555], ["O", "1a", 0.5029, 0.4474, 0.517], ["O", "1a", 0.8767, 0.0562, 0.36]], "relaxed_in": "r²SCAN", "starting_structure": "a calculated one from the Materials Project"}, "values": {"gap_slope_with_pressure_meV_per_GPa": null, "gap_slope_with_log_volume_eV": 0.96, "least_direct_gap_slope_with_log_volume_eV": 1.32, "hydrostatic_bulk_modulus_GPa": null}, "ground_state": {"method": "r²SCAN", "program": "dft", "energy_above_hull_meV_per_atom": 54, "band_gap_eV": 3.83, "magnetic_order": "none"}, "notes_on_the_results": {"notes": ["With 2% less and more volume (steps of 0.02 in ln V), and the shape and atoms relaxed, the pressure changes by +0.51 and −0.46 GPa, which is a bulk modulus of 24.3 GPa. Each 1% of volume changes a by 0.56%, b by 0.41% and c by 0.11%, and the angles too. Since layers, chains and molecules are too easily squeezed without dispersion forces, that modulus can't be trusted, and nor can a slope per GPa, so neither counts as a result.", "The r²SCAN gap changes by −19 meV when squeezed and by +19 meV when stretched, so dE/d ln V is 0.96 eV and dE/dP is −39.5 meV per GPa.", "The least direct gap changes by −26 meV when squeezed and by +27 meV when stretched, so its dE/d ln V is 1.32 eV and its dE/dP is −54.5 meV per GPa.", "A slope of under 1 eV in the volume is within the method's error, so even its sign is unsure."]}, "run_times": {"this_property": ["r²SCAN relaxation in a fixed cell, 9 runs (11 atoms, 396 k-points): from 10 s (1 step) to 25 s (6 steps) on 16 vCPUs (AMD EPYC), summing to 2.8 min.", "r²SCAN single point with band energies, 3 runs (11 atoms, 96 k-points, bands at 128 k-points): 16 to 19 s each on 4 vCPUs (AMD EPYC), summing to 53 s.", "Together these used 48 vCPU-minutes."]}}